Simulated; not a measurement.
{"formula": "Ca3Si8P14", "space_group": "P2_1/c", "property": "electric field gradients and quadrupole couplings", "method": {"name": "r²SCAN", "program": "dft", "known_error": "In our tests on 74 crystals, 83 quadrupole couplings of various elements lay typically 10% from the measured ones, and within 25% four times in five, though small ones can be far off."}, "notes": ["The gradients are for atoms at rest. Vzz is the tensor's principal value of largest size. A coupling is the size of eQVzz/h, for the isotope's tabulated quadrupole moment Q (Stone, IAEA, INDC(NDS)-0833, 2021). A site's number counts its element's sites in the structure's order.", "The remaining notes are on the crystal's structure and ground state.", "The gap in r²SCAN is typically 20 to 30% too narrow, by our tests."], "caution": "Some of these results are doubtful; see the notes after them.", "structure": {"cell": {"a": 12.176, "b": 13.566, "c": 6.248, "beta": 90.85}, "sites": [["Ca", "2a", 0, 0, 0], ["Ca", "4e", 0.3322, 0.1542, 0.8254], ["Si", "4e", 0.0834, 0.1872, 0.4632], ["Si", "4e", 0.111, 0.6859, 0.0417], ["Si", "4e", 0.3476, 0.5467, 0.8833], ["Si", "4e", 0.3499, 0.6879, 0.3829], ["P", "4e", 0.141, 0.0537, 0.6422], ["P", "4e", 0.1458, 0.1786, 0.129], ["P", "4e", 0.1628, 0.5471, 0.8732], ["P", "4e", 0.167, 0.6736, 0.3871], ["P", "4e", 0.4088, 0.1031, 0.2876], ["P", "4e", 0.4174, 0.5535, 0.2241], ["P", "4e", 0.4244, 0.6795, 0.7165]], "relaxed_in": "r²SCAN", "starting_structure": "a calculated one from the Materials Project"}, "values": {"sites": {"Ca1": {"Vzz_1e21_V_per_m2": -2.34, "asymmetry": 0.86, "Vzz_axis": "towards a neighbouring P", "isotope": "43Ca", "quadrupole_coupling_size_MHz": 2.31, "highest_NQR_line_MHz": 0.456}, "Ca2": {"Vzz_1e21_V_per_m2": -2.15, "asymmetry": 0.64, "Vzz_axis": "at 24° to its shortest bond (to P)", "isotope": "43Ca", "quadrupole_coupling_size_MHz": 2.13, "highest_NQR_line_MHz": 0.436}, "Si1": {"Vzz_1e21_V_per_m2": -0.58, "asymmetry": 0.75}, "Si2": {"Vzz_1e21_V_per_m2": -3.09, "asymmetry": 0.27}, "Si3": {"Vzz_1e21_V_per_m2": 1.91, "asymmetry": 0.65}, "Si4": {"Vzz_1e21_V_per_m2": -0.98, "asymmetry": 0.67}, "P1": {"Vzz_1e21_V_per_m2": 9.79, "asymmetry": 0.86}, "P2": {"Vzz_1e21_V_per_m2": 5.1, "asymmetry": 0.99}, "P3": {"Vzz_1e21_V_per_m2": -6.58, "asymmetry": 0.4}, "P4": {"Vzz_1e21_V_per_m2": -5.53, "asymmetry": 0.12}, "P5": {"Vzz_1e21_V_per_m2": -10.8, "asymmetry": 0.91}, "P6": {"Vzz_1e21_V_per_m2": -7.01, "asymmetry": 0.47}, "P7": {"Vzz_1e21_V_per_m2": -6.44, "asymmetry": 0.08}}}, "ground_state": {"method": "r²SCAN", "program": "dft", "energy_above_hull_meV_per_atom": 0, "magnetic_order": "none"}, "notes_on_the_results": {"notes": ["Where the asymmetry is near 1, Vzz's sign and axis say little."]}, "run_times": {"this_property": ["r²SCAN single point with electric field gradients (50 atoms, 40 k-points): 18 s on 16 vCPUs (AMD EPYC)."]}}